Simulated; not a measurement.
{"formula": "ZrSn(PO4)2", "space_group": "C2/m", "property": "core-level binding energy in X-ray photoemission", "of": {"line": "Sn 3d5/2"}, "method": {"name": "HSE06 without the valence electrons' spin–orbit coupling, with a core electron taken out of one atom in a supercell of 48 atoms, and the valence electrons relaxed (ΔSCF)", "program": "dft", "known_error": "In our tests without moments, this calculation in HSE06 put 15 measured lines of elements past Ti too low by 0.4 to 2.8 eV, so only differences between one element's crystals should be set against measurements."}, "notes": ["The hole leaves the supercell charged. The DFT code adds 0.68 eV for its periodic images, with the electrons' permittivity of 3.3 to 3.7 that it gives in r²SCAN.", "Counted from the valence band's top, an energy tells as much of that top as of the atom's charge, and a spectrum that is counted from the Fermi level would lie higher.", "The energies are the calculation's own, with no measured line to set their scale. In the supercell, the DFT code's search for a lower state of the electrons was off. Satellites, vibrations and surfaces are left out.", "The remaining notes are on the crystal's structure and ground state.", "The gap in r²SCAN is typically 20 to 30% too narrow, by our tests."], "values": {"binding_energy_from_the_valence_band_top_eV": 482.77, "counted_from": "the valence band's top"}, "structure": {"cell": {"a": 8.357, "b": 5.371, "c": 7.499, "beta": 89.8}, "sites": [["Zr", "2a", 0, 0, 0], ["Sn", "2c", 0, 0, 0.5], ["P", "4i", 0.356, 0, 0.77], ["O", "4i", 0.2334, 0, 0.923], ["O", "4i", 0.2837, 0, 0.5866], ["O", "8j", 0.0373, 0.2647, 0.2038]], "relaxed_in": "r²SCAN", "starting_structure": "a calculated one from the Alexandria database"}, "ground_state": {"method": "r²SCAN", "program": "dft", "energy_above_hull_meV_per_atom": 59, "magnetic_order": "none"}, "notes_on_the_results": {"notes": ["The same calculation in plain r²SCAN gives 485.62 eV. Part of that difference is the core's own, and alike in all of the element's crystals."]}, "run_times": {"this_property": ["HSE06 single point (12 atoms, 36 k-points): 30 s on 16 vCPUs (Intel Xeon).", "r²SCAN DFPT permittivity and Born charges with their ground state (12 atoms, 48 k-points, further k-points of its own for the field's response): 15 s on 16 vCPUs (AMD EPYC).", "pydefect, image-charge correction: 1 s on 4 vCPUs (Intel Xeon).", "HSE06 ΔSCF core-level binding energy from a ground state and a spin-polarised core-hole run (48 atoms, 9 k-points): 8.6 min on 16 vCPUs (Intel Xeon).", "r²SCAN single point (12 atoms, 36 k-points): 7 s on 4 vCPUs (Intel Xeon).", "r²SCAN ΔSCF core-level binding energy from a ground state and a spin-polarised core-hole run (48 atoms, 9 k-points): 38 s on 16 vCPUs (Intel Xeon).", "Together these used 2.7 vCPU-hours."]}}